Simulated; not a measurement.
{"material": "amorphous SiO₂/largely crystalline HfO₂ with an oxide layer of 50% Eu and 50% Zr", "family": "dipole layers between amorphous silica and largely crystalline hafnia", "design": {"dopant": "Zr", "codopant": "Eu", "share": 50}, "added_cations_1e14_per_cm2": {"Eu": 3.63, "Zr": 3.63}, "method": "Learned potentials made this structure. NEP89 quenched the two films, and PET-MAD relaxed them, and then, with every mass set to 25 u, melted the middle of the stack at 5000 K, held it at 3200 K for 4.5 ps, cooled it to 1400 K in 9 ps and then to 100 K, and relaxed it. r²SCAN in VASP at 420 eV (PAW, Γ point, dipole correction) then relaxed it for up to 12 steps, towards 0.12 eV/Å. Atoms tagged 0 stayed where the potentials put them, and those tagged 2 moved as one body. A threshold shift is the vacuum step of a blank, which is the same stack with a layer of HfO₂, less this stack's. The learned potential is poor for open 4f shells, so it melted Y in place of Eu, and only the DFT relaxation tells the two apart. There Eu is trivalent, with its 4f electrons held in the core, so their levels are left out of the gap. Our DFT code has no PAW file of Eu, Gd or Yb with 4f in the core, so VASP calculated these cells. The undoped ones are our DFT code's.", "check_against_measurements": "This method missed its check: for six elements, differences between mean shifts were 0.32 V off, where 0.25 was allowed and predicting no change gives 0.44. That supports a large change's direction, and not its size. The other quantities are unchecked. No measured shift was compared for Eu. No measured shift was compared for Zr.", "limits": "There is no silicon channel, gate metal or fixed charge, and the layer was put at the interface by hand. The potentials have no explicit long-range electrostatics. PET-MAD's energies favour large dipoles more than r²SCAN's do, so it probably exaggerates differences between layers. The slab's free faces can set its gap. The melt's height is fixed by an assumed volume for each oxide, which the added thickness mostly repeats.", "note": "This is one small glass. Its step scatters from glass to glass by 0.6 to 1.2 V, depending on the layer, so only the mean of many is a prediction. A state's shares are of its weight inside VASP's PAW spheres, and another division would give other shares.", "zero_of_the_shifts": "The blank only adds HfO₂ to HfO₂, which should shift nothing, yet its vacuum step lies 0.26 ± 0.05 V from that of the stack with no layer, for an unknown cause. So the zero of these shifts is unsure by about that much, and those from the blank were mostly more negative than the measured ones.", "threshold_shift_of_all_cells_V": {"mean": -0.274, "standard_error": 0.07, "cells": 127, "mean_from_the_stack_with_no_layer": -0.013}, "r2SCAN": {"vacuum_step_hafnia_less_silica_eV": -0.765, "slab_gap_eV": 4.049, "highest_filled_state_shares": {"Si": 0.0, "O": 0.94, "Hf": 0.06, "Zr": 0.0, "Eu": 0.0}, "lowest_empty_state_shares": {"Si": 0.0, "O": 0.19, "Hf": 0.71, "Zr": 0.03, "Eu": 0.06}, "threshold_shift_V": -0.64, "largest_force_left_eV_per_angstrom": 0.079, "dopants": {"Eu": {"effective_coordination_number": 5.56, "oxygen_bond_angstrom": 2.331, "share_of_its_oxygens_on_Si": 0.38, "share_of_its_oxygens_on_Hf": 0.62}, "Zr": {"effective_coordination_number": 4.68, "oxygen_bond_angstrom": 2.03, "share_of_its_oxygens_on_Si": 0.45, "share_of_its_oxygens_on_Hf": 0.5}}, "Si_O_Si_bridges": 41, "oxygens_on_one_Si": 14, "O_O_bonds": 0}, "structure_from_the_learned_potentials": {"cell_angstrom": [10.5, 10.5, 29.0], "elements": "Si O Si O O Si Si O Si O O O O Si O Si O O O O Si O Si O O Si Si Si O O O O Si O O Si O O O Si O O O Si O Si O O O O O O O Si Si O O O O O O O Si Si Si O Si O O Si O O O Hf O O O Hf Hf O Hf O O O O O O O O O O Hf O O O Hf O O O Hf O O O O O Hf O O O Hf O Hf O Hf Hf O Hf O O O O O Hf Hf O Hf Hf O O O Hf O Hf Hf O O Hf O O O Hf O Hf Hf Zr O O O O O Eu Eu O O O Eu Zr Zr Zr O O O Eu O O O", "tags": "0000110001101111111110100001111010101101010011010100110011100000000011001221112122121221222111111121221122212212212212111222111122122112212221111111111111111111111111", "positions_angstrom": [[4.75, 7.036, 8.551], [2.42, 5.132, 5.805], [0.911, 1.338, 6.07], [9.968, 1.146, 5.301], [7.9, 0.054, 13.309], [7.395, 5.7, 9.188], [4.015, 5.354, 6.182], [6.361, 6.863, 8.761], [9.177, 10.267, 5.734], [10.495, 8.631, 9.762], [4.271, 7.224, 10.092], [8.077, 5.046, 7.903], [10.239, 4.96, 12.461], [3.089, 10.097, 9.566], [6.665, 4.528, 10.062], [7.937, 6.782, 11.72], [2.581, 4.295, 10.483], [7.506, 5.364, 12.409], [4.257, 0.533, 8.87], [2.422, 8.674, 9.009], [1.422, 4.597, 9.356], [4.184, 5.686, 7.791], [4.898, 7.019, 11.567], [8.884, 2.545, 8.015], [4.571, 6.675, 5.394], [6.017, 2.934, 6.157], [1.333, 4.062, 6.398], [8.53, 10.332, 14.8], [8.962, 7.556, 12.648], [4.991, 5.414, 11.855], [1.662, 0.364, 9.871], [9.097, 10.41, 7.374], [10.255, 3.584, 11.6], [2.568, 8.235, 5.414], [5.458, 0.346, 12.642], [8.727, 3.839, 7.042], [1.31, 5.435, 14.756], [6.718, 1.163, 9.896], [7.56, 3.459, 5.953], [6.337, 4.512, 11.666], [10.188, 4.301, 6.405], [3.61, 2.023, 11.563], [1.618, 2.688, 5.564], [0.97, 7.788, 8.766], [1.174, 6.218, 9.094], [0.286, 10.145, 10.337], [4.386, 8.223, 7.49], [0.178, 10.088, 11.938], [6.209, 0.022, 7.409], [9.632, 0.66, 9.792], [0.701, 8.116, 7.232], [10.209, 9.089, 5.213], [0.049, 3.99, 10.011], [2.643, 3.31, 11.802], [6.171, 10.5, 5.779], [0.667, 1.459, 7.669], [8.418, 6.478, 10.198], [1.115, 2.758, 12.052], [4.163, 7.702, 12.815], [5.818, 1.536, 5.318], [7.659, 10.104, 5.204], [1.819, 3.884, 7.92], [4.148, 8.184, 5.868], [5.887, 1.155, 8.519], [1.2, 8.951, 5.928], [4.926, 4.071, 5.765], [9.696, 1.158, 8.26], [5.078, 9.391, 5.278], [8.951, 2.624, 11.758], [3.915, 0.54, 12.181], [1.77, 10.483, 5.939], [5.759, 2.565, 7.728], [9.61, 6.491, 15.535], [4.329, 2.541, 23.372], [0.329, 9.545, 21.784], [2.336, 9.715, 18.128], [3.93, 1.79, 15.599], [7.07, 9.488, 19.442], [6.995, 7.791, 22.269], [6.123, 6.039, 17.839], [4.332, 6.04, 23.371], [3.186, 0.792, 23.794], [5.109, 0.333, 18.799], [5.628, 7.79, 23.742], [0.334, 8.408, 17.638], [0.331, 6.043, 21.784], [5.58, 9.544, 21.785], [1.604, 4.041, 20.144], [0.376, 4.291, 23.738], [8.105, 2.541, 21.98], [8.108, 6.042, 21.978], [3.494, 9.886, 19.646], [3.652, 9.864, 11.085], [3.334, 7.502, 16.396], [3.95, 2.823, 18.96], [5.35, 6.261, 19.663], [1.844, 0.63, 20.19], [4.441, 8.162, 18.874], [8.436, 4.292, 23.792], [5.343, 7.808, 16.744], [5.577, 2.542, 21.785], [3.187, 7.792, 23.793], [8.266, 8.802, 15.235], [3.474, 5.863, 19.083], [0.326, 2.54, 21.781], [9.581, 2.54, 23.368], [3.185, 4.292, 23.796], [10.177, 0.98, 18.662], [5.627, 4.29, 23.741], [9.584, 9.54, 23.372], [7.105, 0.882, 20.194], [9.58, 6.04, 23.369], [0.379, 0.792, 23.741], [7.721, 4.497, 18.131], [1.744, 4.292, 22.268], [2.857, 9.542, 21.982], [8.962, 7.886, 17.13], [5.58, 6.041, 21.784], [8.857, 6.148, 17.955], [5.368, 9.549, 15.672], [6.401, 4.389, 19.958], [8.438, 0.793, 23.796], [4.331, 9.542, 23.37], [6.994, 0.792, 22.27], [0.843, 3.24, 17.82], [0.145, 4.855, 16.364], [10.392, 6.508, 13.703], [3.227, 4.444, 16.324], [2.854, 2.542, 21.983], [2.858, 6.04, 21.982], [5.736, 2.388, 19.597], [5.627, 0.793, 23.743], [1.744, 0.791, 22.266], [2.641, 4.177, 18.38], [8.978, 9.093, 19.168], [8.106, 9.542, 21.988], [1.746, 7.791, 22.267], [7.039, 8.737, 17.588], [8.437, 7.789, 23.795], [0.378, 7.793, 23.74], [6.993, 4.291, 22.267], [8.976, 3.676, 19.436], [0.426, 9.699, 19.348], [0.115, 2.73, 19.694], [2.673, 3.12, 15.004], [3.124, 4.024, 13.2], [6.595, 2.71, 17.832], [0.707, 2.932, 15.342], [1.26, 5.804, 17.71], [5.557, 6.957, 14.999], [3.363, 6.38, 14.513], [5.614, 1.028, 16.564], [8.89, 3.798, 16.594], [6.225, 3.036, 12.258], [2.811, 0.32, 13.39], [9.845, 1.807, 16.608], [7.292, 1.45, 11.814], [2.272, 7.474, 18.131], [1.101, 9.886, 13.6], [6.475, 7.629, 11.69], [10.176, 0.125, 14.894], [7.893, 0.893, 15.86], [6.104, 8.836, 13.776], [1.336, 7.941, 13.763], [6.727, 7.702, 20.211], [1.852, 8.211, 20.073]]}, "structure_after_r2SCAN": {"cell_angstrom": [10.5, 10.5, 29.0], "elements": "Si O Si O O Si Si O Si O O O O Si O Si O O O O Si O Si O O Si Si Si O O O O Si O O Si O O O Si O O O Si O Si O O O O O O O Si Si O O O O O O O Si Si Si O Si O O Si O O O Hf O O O Hf Hf O Hf O O O O O O O O O O Hf O O O Hf O O O Hf O O O O O Hf O O O Hf O Hf O Hf Hf O Hf O O O O O Hf Hf O Hf Hf O O O Hf O Hf Hf O O Hf O O O Hf O Hf Hf Zr O O O O O Eu Eu O O O Eu Zr Zr Zr O O O Eu O O O", "tags": "0000110001101111111110100001111010101101010011010100110011100000000011001221112122121221222111111121221122212212212212111222111122122112212221111111111111111111111111", "positions_angstrom": [[4.75, 7.036, 8.551], [2.42, 5.132, 5.805], [0.911, 1.338, 6.07], [9.968, 1.146, 5.301], [7.987, 0.09, 13.186], [7.407, 5.708, 9.185], [4.015, 5.354, 6.182], [6.361, 6.863, 8.761], [9.177, 10.267, 5.734], [10.511, 8.644, 9.767], [4.257, 7.229, 10.078], [8.077, 5.046, 7.903], [10.253, 5.05, 12.402], [3.098, 10.111, 9.539], [6.684, 4.55, 10.08], [7.972, 6.824, 11.678], [2.597, 4.331, 10.451], [7.532, 5.426, 12.401], [4.257, 0.549, 8.834], [2.425, 8.681, 8.995], [1.425, 4.608, 9.343], [4.184, 5.686, 7.791], [4.934, 7.066, 11.534], [8.884, 2.545, 8.015], [4.571, 6.675, 5.394], [6.017, 2.934, 6.157], [1.333, 4.062, 6.398], [8.572, 10.434, 14.699], [8.972, 7.628, 12.607], [5.02, 5.47, 11.871], [1.674, 0.375, 9.848], [9.097, 10.41, 7.374], [10.273, 3.643, 11.594], [2.568, 8.235, 5.414], [5.503, 0.424, 12.593], [8.727, 3.839, 7.042], [1.287, 5.489, 14.682], [6.73, 1.179, 9.88], [7.56, 3.459, 5.953], [6.358, 4.554, 11.687], [10.188, 4.301, 6.405], [3.628, 2.064, 11.502], [1.618, 2.688, 5.564], [0.97, 7.788, 8.766], [1.176, 6.223, 9.08], [0.303, 10.162, 10.341], [4.386, 8.223, 7.49], [0.239, 10.114, 11.942], [6.209, 0.022, 7.409], [9.638, 0.666, 9.795], [0.701, 8.116, 7.232], [10.209, 9.089, 5.213], [0.058, 4.0, 9.992], [2.669, 3.351, 11.767], [6.171, 10.5, 5.779], [0.667, 1.459, 7.669], [8.459, 6.486, 10.164], [1.137, 2.819, 12.056], [4.228, 7.788, 12.77], [5.818, 1.536, 5.318], [7.659, 10.104, 5.204], [1.819, 3.884, 7.92], [4.148, 8.184, 5.868], [5.887, 1.155, 8.519], [1.2, 8.951, 5.928], [4.926, 4.071, 5.765], [9.696, 1.158, 8.26], [5.078, 9.391, 5.278], [8.972, 2.687, 11.755], [3.959, 0.59, 12.126], [1.77, 10.483, 5.939], [5.759, 2.565, 7.728], [9.638, 6.636, 15.48], [4.299, 2.698, 23.276], [0.298, 9.702, 21.688], [2.321, 9.848, 18.056], [3.803, 1.864, 15.502], [7.067, 9.634, 19.375], [6.965, 7.948, 22.173], [6.104, 6.173, 17.794], [4.301, 6.197, 23.275], [3.156, 0.949, 23.698], [5.075, 0.476, 18.746], [5.598, 7.947, 23.645], [0.324, 8.534, 17.582], [0.301, 6.2, 21.687], [5.549, 9.701, 21.689], [1.603, 4.186, 20.066], [0.346, 4.448, 23.642], [8.075, 2.698, 21.884], [8.077, 6.199, 21.882], [3.471, 10.023, 19.576], [3.702, 9.899, 11.041], [3.339, 7.598, 16.351], [3.96, 2.977, 18.85], [5.326, 6.409, 19.603], [1.838, 0.769, 20.108], [4.413, 8.294, 18.818], [8.405, 4.449, 23.695], [5.326, 7.923, 16.712], [5.546, 2.7, 21.689], [3.157, 7.949, 23.697], [8.28, 8.923, 15.191], [3.47, 5.995, 19.001], [0.296, 2.697, 21.685], [9.55, 2.697, 23.272], [3.154, 4.449, 23.7], [10.161, 1.121, 18.651], [5.596, 4.448, 23.645], [9.553, 9.698, 23.276], [7.077, 1.032, 20.108], [9.55, 6.197, 23.273], [0.349, 0.95, 23.644], [7.699, 4.665, 18.07], [1.714, 4.449, 22.172], [2.827, 9.7, 21.885], [8.95, 8.029, 17.094], [5.549, 6.198, 21.688], [8.831, 6.311, 17.911], [5.322, 9.627, 15.621], [6.405, 4.539, 19.893], [8.407, 0.95, 23.7], [4.301, 9.699, 23.274], [6.964, 0.949, 22.174], [0.839, 3.38, 17.754], [0.135, 4.979, 16.312], [10.413, 6.595, 13.662], [3.199, 4.537, 16.266], [2.824, 2.7, 21.887], [2.828, 6.198, 21.885], [5.73, 2.545, 19.515], [5.597, 0.95, 23.647], [1.713, 0.948, 22.17], [2.628, 4.322, 18.314], [8.967, 9.242, 19.072], [8.076, 9.699, 21.892], [1.716, 7.949, 22.171], [7.015, 8.87, 17.533], [8.407, 7.946, 23.699], [0.348, 7.95, 23.644], [6.963, 4.449, 22.171], [8.985, 3.811, 19.311], [0.417, 9.838, 19.272], [0.117, 2.881, 19.621], [2.587, 3.238, 14.935], [3.151, 4.088, 13.142], [6.626, 2.852, 17.772], [0.629, 3.062, 15.292], [1.248, 5.931, 17.64], [5.616, 7.032, 15.007], [3.396, 6.441, 14.456], [5.555, 1.158, 16.48], [8.85, 4.004, 16.514], [6.25, 3.085, 12.289], [2.869, 0.348, 13.334], [9.733, 1.956, 16.583], [7.32, 1.505, 11.782], [2.252, 7.604, 18.071], [1.162, 9.946, 13.61], [6.509, 7.659, 11.595], [10.202, 0.226, 14.846], [7.842, 1.012, 15.678], [6.178, 8.89, 13.734], [1.374, 7.991, 13.692], [6.705, 7.852, 20.125], [1.829, 8.361, 20.004]]}, "run_times": ["melt and quench of 2 cells with the learned potential PET-MAD, 64 runs (166 atoms): 3,130 to 5,239 s each on 4 vCPUs (AMD EPYC, Intel Xeon).", "r²SCAN relaxation in VASP, 128 runs (166 atoms): 823 to 12,157 s each on 16 vCPUs (AMD EPYC, Intel Xeon).", "HSE06 single point in VASP, 4 runs (166 atoms): 1,653 to 2,322 s each on 16 vCPUs (AMD EPYC, Intel Xeon)."]}